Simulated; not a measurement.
{"formula": "CuAuGa2Te4", "space_group": "I-42m", "property": "plasma frequency and Fermi velocity", "method": {"name": "r²SCAN+rVV10", "program": "The DFT code and BoltzTraP2 26.3.1", "known_error": "In our tests on 28 metals, its plasma frequencies missed the measured ones by 13% in the median and were mostly too high, most of all in the magnets Fe and FeSn, at 1.7 and 2.6 times the measured."}, "notes": ["The remaining notes are on the crystal's structure and ground state.", "r²SCAN+rVV10 puts Cu's and Ag's filled d levels too high, so such a compound's gap is typically 0.6 to 1.1 eV too narrow, and can close."], "caution": "Some of these results are doubtful; see the notes after them.", "values": {"plasma_frequency_eV": null, "rms_fermi_velocity_1e5_m_per_s": null, "resistivity_times_mean_free_path_1e-16_ohm_m2": null}, "structure": {"cell": {"a": 6.078, "c": 12.224}, "sites": [["Cu", "2a", 0, 0, 0], ["Au", "2b", 0, 0, 0.5], ["Ga", "4d", 0, 0.5, 0.25], ["Te", "8i", 0.2387, 0.2387, 0.1223]], "relaxed_in": "r²SCAN+rVV10", "starting_structure": "a calculated one from the Alexandria database"}, "ground_state": {"method": "r²SCAN+rVV10", "program": "dft", "energy_above_hull_meV_per_atom": 35, "magnetic_order": "none"}, "notes_on_the_results": {"notes": ["BoltzTraP2 interpolated the bands from 625 irreducible k-points. The sums over the Fermi surface are at 300 K, without spin–orbit coupling. The plasma frequency is Drude's, unscreened. All electrons are taken to have one mean free path λ, which isn't calculated. Correlations that make electrons heavier are left out. The figures below failed a check, so they are only a guide, and aren't given as values.", "The plasma frequency is 0.26 eV in the ab plane and 0.23 along c, with a root mean square of 0.25. The root-mean-square velocity is 2.71 × 10⁵ m/s. On their own k-mesh, these sums have 0.009 states per eV and atom at the Fermi level.", "The resistivity times λ is 2300 × 10⁻¹⁶ Ω m² in the ab plane and 2500 along c, with a harmonic mean of 2400. A product of over 999 isn't given as a value, since it is only rough, and the k-mesh's noise can make it far too low.", "With under 0.02 states per eV and atom at the Fermi level the sums are unsure, since the k-meshes may miss or misjudge such small pockets of carriers. The valence and conduction bands overlap by next to nothing, if at all, so the number of carriers depends strongly on the temperature."]}, "run_times": {"this_property": ["r²SCAN+rVV10 single point with band energies (8 atoms, 200 k-points, bands at 46 k-points): 22 s on 4 vCPUs (AMD EPYC).", "r²SCAN+rVV10 single point with band energies, 6 runs (8 atoms, 200 k-points): from 12 s (bands at 100 k-points) to 40 s (bands at 625 k-points) on 16 vCPUs, summing to 2.4 min.", "BoltzTraP2, band interpolation and Boltzmann transport, 4 runs (8 atoms, 4 bands): from 3 s (46 irreducible k-points) to 8 s (625 irreducible k-points) on 4 vCPUs (AMD EPYC), summing to 17 s.", "Together these used 42 vCPU-minutes."]}}